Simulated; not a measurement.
{"formula": "TaMnPt2", "space_group": "Pmmm", "property": "relaxed structure and formation energy", "method": {"name": "r²SCAN", "program": "dft", "known_error": "On magnetic metals in our tests, it missed measured formation enthalpies by 0.08 eV per atom and volumes by 2% on average. Its competing phases and elements may have used any of our builds. Put on one zero, their energies agreed within 0.13 meV per atom in nine of ten, but about one magnetic run in fifty ended in another state."}, "notes": ["A learned potential took the relaxation's first steps, and DFT finished it. No distortion of lower symmetry was looked for, except any that an order of spins or orbitals brings, so the crystal may be unstable against one.", "The values with spin–orbit coupling rest on a further run, with no atom moved and the spins started along c. All the others leave it out.", "The hull is built from a list of measured and predicted phases of these elements, in the same method. Most of those were relaxed by a learned potential and then loosely by DFT, which in a few left the potential's cell as it was.", "In our tests the cohesive energies of 22 transition metals missed by 0.4 eV per atom on average, and a compound carries its elements' errors in proportion.", "The states at the Fermi level are averaged over about 0.1 eV.", "The formation energy is relative to bcc Ta, antiferromagnetic δ-Mn (lower in r²SCAN than its usual form) and fcc Pt.", "r²SCAN can give a metal moments that are too large, or that the real one lacks, and can choose the wrong order."], "structure": {"cell": {"a": 2.813, "b": 3.914, "c": 5.605}, "sites": [["Ta", "1a", 0, 0, 0], ["Mn", "1c", 0, 0, 0.5], ["Pt", "2t", 0.5, 0.5, 0.2523]], "relaxed_in": "r²SCAN", "before_relaxation": {"source": "a calculated one from the Alexandria database", "space_group": "Pmmm", "cell": {"a": 2.844, "b": 3.939, "c": 5.553}, "sites": [["Ta", "1a", 0, 0, 0], ["Mn", "1c", 0, 0, 0.5], ["Pt", "2t", 0.5, 0.5, 0.2551]]}}, "values": {"formation_energy_eV_per_atom": -0.669, "energy_above_hull_meV_per_atom": 56, "cohesive_energy_eV_per_atom": 6.31, "band_gap_eV": 0.0, "states_at_fermi_level_per_eV_per_atom": 0.41, "unenhanced_sommerfeld_coefficient_mJ_per_K2_per_mol_of_atoms": 0.98, "density_g_per_cm3": 16.85, "volume_Å3_per_atom": 15.43, "magnetic_order": "antiferromagnetic", "kind_of_order_is_decided_in_this_method": true, "net_moment_μB_per_formula_unit": 0.0, "formation_energy_with_spin_orbit_eV_per_atom": -0.659, "band_gap_with_spin_orbit_eV": 0.0, "states_at_fermi_level_with_spin_orbit_per_eV_per_atom": 0.41, "dimensions_of_bonding": 3, "is_polar": false, "nearest_neighbours_Å": {"Mn–Pt": 2.78, "Pt–Pt": 2.78, "Ta–Pt": 2.79}, "neighbours": {"Ta": "8 Pt at 2.79 Å, 2 Mn at 2.80 Å and 2 Ta at 2.81 Å [cuboctahedron]", "Mn": "8 Pt at 2.78 Å, 2 Ta at 2.80 Å and 2 Mn at 2.81 Å [cuboctahedron]", "Pt": "4 Pt (1 at 2.78, 2 at 2.81 and 1 at 2.83 Å), 4 Mn at 2.78 Å and 4 Ta at 2.79 Å [cuboctahedron]"}, "lowest_mixture_of_other_formulas": [{"formula": "MnPt", "space_group": "P4/mmm", "share_of_atoms": 0.5, "formation_energy_eV_per_atom": -0.76, "structure_is_from": "the Materials Project"}, {"formula": "TaPt", "space_group": "P4/mmm", "share_of_atoms": 0.5, "formation_energy_eV_per_atom": -0.69, "structure_is_by_analogy": true}], "energy_above_that_mixture_meV_per_atom": 56}, "notes_on_the_results": {"notes": ["Another structure of this formula, one from Alexandria in space group I4/mmm, lies 19 meV per atom below the crystal. That structure has a formation energy of −0.688 eV per atom and 15.2 Å³ per atom, and is listed with 4 atoms in its primitive cell. On its own mesh of k-points, that structure's gap is zero in r²SCAN."]}, "run_times": {"relaxation_and_ground_state": ["The learned potential PET-OMat, first guess at the structure, which DFT may not use (4 atoms): 10 s on 4 vCPUs (Intel Xeon).", "r²SCAN single point, 13 runs (spin-polarised): from 7 s (4 atoms, 140 k-points) to 43 s (8 atoms, 352 k-points, light settings) on 4 vCPUs (Intel Xeon), summing to 4.7 min.", "r²SCAN single point, 4 runs (spin-polarised): from 13 s to 39 s (both of those: 16 atoms, 192 k-points, light settings) on 16 vCPUs (Intel Xeon), summing to 94 s.", "r²SCAN relaxation, 4 runs (spin-polarised): from 12 s (4 atoms, 600 k-points, 6 steps) to 44 s (16 atoms, 192 k-points, 6 steps) on 16 vCPUs (Intel Xeon), summing to 1.9 min.", "r²SCAN single point with band energies (8 atoms, 1,728 k-points, bands at 302 k-points, spin-polarised): 61 s on 16 vCPUs (Intel Xeon).", "r²SCAN single point with density of states (8 atoms, 180 k-points, 1,440-point k-mesh for the density of states, spin-polarised): 15 s on 16 vCPUs (Intel Xeon).", "r²SCAN+SOC single point with density of states (8 atoms, 180 k-points, 1,440-point k-mesh for the density of states): 43 s on 16 vCPUs (Intel Xeon).", "Together these used 1.8 vCPU-hours."]}}